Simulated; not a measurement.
{"step": "CCCC* → 2 C2*", "face": "tetragonal WSi₂(112)", "about": "Part of a survey of atoms and small clusters of C, B, Si and P, some with N or O, which a precursor or co-reactant might leave in the thermal atomic layer deposition of WSi2 on itself. The slab was cut from the crystal at rev-vdW-DF2's lattice (a = 3.226, c = 7.858 Å), and is 8.4 Å thick, with its lowest 57% of atoms held and Si outermost. In rev-vdW-DF2 it had the lowest surface energy of 19 endings of 9 low-index faces that aren't polar, each in its smallest cell, at chemical potentials midway between those of the film's equilibria with its two neighbouring solids. In rev-vdW-DF2's tests of this slab with Cl, CO and an adatom, a finer k-mesh than the energies' moved an energy of adsorption by up to 0.005 eV (0.3%), a wider cell (where the site was the same) by 0.04 eV (2.4%), and more held layers by 0.09 eV (5.5%), where the percentages are of those energies' mean size. Its outer atoms shift off their symmetric places, in patterns that lie within 0.02 eV a cell of one another. The film is taken to be this form of the crystal, though it may grow in another, or be amorphous.", "method": "Plane-wave PAW DFT in our DFT code. rev-vdW-DF2 made the structures and vibrations, from starts that learned potentials proposed, and r²SCAN+rVV10, optB88-vdW and RPBE are single points on those structures. optB88-vdW is close kin to rev-vdW-DF2, so their agreement shows little, and RPBE has no dispersion, so it binds large fragments too weakly. A star marks what is adsorbed. Each fragment is alone in its cell on a clean face, where a film that grows is crowded and rough. Energies are electronic, with no zero-point energy unless they say so. The slab is W24Si60, with its lowest 48 atoms held, in a cell of 1.24 nm² by 22.5 Å, with a dipole correction. Its k-mesh is 2×2 shifted for structures and 3×3 for energies, which are extrapolated from a Gaussian smearing of 0.2 eV. Each energy had a search for lower electronic states. rev-vdW-DF2's also tested for a magnet, and the other methods have spin only where it found one. Wavenumbers are with the slab held still, so by the reduced mass the stretch of a bond to one of its atoms is too low, by up to about half where that atom is much the lighter. Reactants and products are each at their lowest found, and apart, from runs that aren't among those timed here. Atoms count as bonded within 1.22 times the sum of their covalent radii plus 0.1 Å, and hollows of different stacking aren't told apart.", "search": "The learned potential PET-MAD began 18 scans and 40 guesses with the bonds half made, and refined the lowest, which it also tried at 24 other places. Another learned potential climbed from 32 copies of the lowest tops. DFT tried 3 of the lowest paths, and a lower one may exist. Moves between sites and conformers are taken to be faster than the step. One calculator jumped between all these structures, which is the likely cause of any warning on its trajectory's energy.", "known_errors": ["Against 15 barriers of small molecules on Ru, Rh, Ir and NiAl, derived from measurements (three are those of functionals that match molecular beams, one of them RPBE), the mean absolute error was 0.41 eV (46% of the mean size) in rev-vdW-DF2, 0.50 (55%) in r²SCAN+rVV10, 0.35 (39%) in optB88-vdW and 0.16 (18%) in RPBE. On average rev-vdW-DF2 put the 7 from the gas 0.56 eV (77%) too low, the 5 splittings on the surface 0.29 eV (31%) too low and the 3 recombinations 0.28 eV (22%) too high. In rev-vdW-DF2, 29 differences between them of over 0.2 eV (0.87 on average) were 58% off, and 86% had the right sign. So rev-vdW-DF2 missed our pass mark (0.2 eV and 25%, with differences under 50% off and 85% right in sign). RPBE met it. Trends between faces are barely tested. No measured case had a halogen, a precursor or a large ligand, or was on Mo or a silicide.", "No measured case had B, Si, P, a bare cluster or a C–C scission, and the error in an energy of formation grows with each atom.", "A random 162 steps were searched again on PET-MAD alone, about three times as hard and from another seed. In rev-vdW-DF2 its top was over 0.1 eV lower (about 14% of a typical barrier) in 24, and that much higher in 11. Only 10 of the lower ones were converged saddles that lead to the products, and those were at most 0.5 eV lower.", "As a test of the program alone, VASP made r²SCAN+rVV10 single points on the same structures for 1099 steps of smaller fragments without spin. Its barriers differed from our DFT code's by a mean 0.004 eV (0.6% of their mean size), and by at most 0.03."], "outcome": "The top is a saddle that was converged on DFT's forces, with a negative curvature along its mode. DFT relaxations from its two sides gave the structures before and after it. Those could stop at 0.05 eV/Å, so either may be a shelf and no true minimum.", "top_above_the_reactants_eV": {"rev-vdW-DF2": 1.86, "r²SCAN+rVV10": 1.94, "optB88-vdW": 1.81, "RPBE": 1.87, "range": "0.13 eV, 7% of their mean size (0.13 eV without RPBE)"}, "reaction_energy_eV": {"rev-vdW-DF2": 0.96, "r²SCAN+rVV10": 0.9, "optB88-vdW": 0.88, "RPBE": 0.77, "range": "0.19 eV, 22% of their mean size (0.08 eV without RPBE)", "signs": "agree"}, "rates": {"about": "By transition-state theory, at kT/h over the highest in free energy of the top and the two sides, with no tunnelling, diffusion or count of equivalent paths. Where two fragments meet, a constant is per site, and is to be multiplied by both coverages. The adsorbate's atoms vibrate harmonically on a rigid slab, with imaginary modes and those under 50 cm⁻¹ raised to that, which understates the entropy of what is loosely bound.", "°C": [200, 300, 400], "forward": {"rev-vdW-DF2_zero_point_change_to_the_top_eV": -0.11, "rev-vdW-DF2_prefactor_over_the_top_at_300_°C_per_s": "2.9e+13", "log10_rate_constant_per_s": {"rev-vdW-DF2": [-5.3, -2.0, 0.4], "r²SCAN+rVV10": [-6.1, -2.6, -0.1], "optB88-vdW": [-4.7, -1.5, 0.9], "RPBE": [-5.4, -2.0, 0.4], "range": [1.4, 1.1, 1.0], "range_without_RPBE": [1.4, 1.1, 1.0]}}, "backward": {"rev-vdW-DF2_zero_point_change_to_the_top_eV": -0.02, "rev-vdW-DF2_prefactor_over_the_top_at_300_°C_per_s": "7.3e+12", "log10_rate_constant_per_s": {"rev-vdW-DF2": [3.4, 5.1, 6.3], "r²SCAN+rVV10": [2.1, 4.0, 5.3], "optB88-vdW": [3.3, 5.0, 6.2], "RPBE": [1.3, 3.4, 4.8], "range": [2.1, 1.7, 1.5], "range_without_RPBE": [1.3, 1.1, 1.0]}}}, "in_rev-vdW-DF2": {"apart": {"CCCC*": "C to 2 Si and 1 W (×2); C to 1 Si and 1 W (×2)", "C2*": "C to 1 Si and 1 W; C to 2 Si and 1 W"}, "along_the_path": {"before": {"eV_against_the_top_on_the_structures_mesh": -1.81, "parting_C2–C3_Å": 1.47, "bonded": "C to 3 Si; C to 1 Si and 1 W (×2); C to 2 Si and 1 W"}, "top": {"eV_against_the_top_on_the_structures_mesh": 0.0, "parting_C2–C3_Å": 2.82, "bonded": "C to 3 Si; C to 2 Si and 1 W (×2); C to 1 Si and 1 W"}, "after": {"eV_against_the_top_on_the_structures_mesh": -0.18, "parting_C2–C3_Å": 3.15, "bonded": "C to 3 Si; C to 2 Si and 1 W (×3)"}}, "at_the_top": {"bonds_to_the_slab_Å": {"C1–Si(s)": [1.88, 1.94, 2.39], "C2–Si(s)": [1.96, 2.07], "C2–W(s)": [2.22], "C3–Si(s)": [1.84], "C3–W(s)": [2.29], "C4–Si(s)": [1.93, 1.95], "C4–W(s)": [2.33]}, "own_bonds_Å": {"C1–C2": 1.37, "C3–C4": 1.35}, "bader_charge_e": -4.65, "bader_charges_e": {"C1": -1.3, "C2": -1.19, "C3": -0.92, "C4": -1.25}, "work_function_eV": {"clean": 4.63, "with_it": 4.58}, "d_band_centre_of_the_bonded_atoms_when_clean_eV": -0.31, "largest_move_of_a_slab_atom_Å": 0.93, "wavenumbers_cm-1": "115 292 359 378 426 437 490 524 538 615 1244 1365", "structure_Å": "C1 0.00 0.00 0.36; C2 0.31 1.30 0.05; C3 -1.28 3.51 0.80; C4 -0.30 4.42 0.64; Si(s) 0.51 0.62 -1.89; Si(s) -1.38 -1.07 -0.35; Si(s) 1.31 -1.41 0.11; W(s) -0.31 3.01 -1.22; Si(s) 2.05 2.13 -0.27; Si(s) -2.29 2.15 0.10; Si(s) -1.25 5.77 -0.40; Si(s) 1.57 4.49 0.17"}}, "doubts": ["Some of these results are doubtful; see the notes after them."], "notes_on_the_results": {"doubts": ["On a rigid slab the saddle has no imaginary mode, so its lowest one is left out of the rates.", "The top moves an atom of the slab by 0.93 Å, so it doesn't simply lie on the face as that was cut."]}, "run_times": ["a search for a fragment's poses with the learned potential PET-MAD (88 atoms): 514 s on 16 vCPUs (Intel Xeon).", "a search for a step's saddles with the learned potential PET-MAD (88 atoms): 715 s on 16 vCPUs (Intel Xeon).", "rev-vdW-DF2 search for a saddle and its ends in our DFT code, with the learned potential PET-MAD choosing the steps, 2 runs (88 atoms): 1,184 to 1,240 s each on 16 vCPUs (Intel Xeon).", "rev-vdW-DF2 relaxation of a slab in our DFT code (84 atoms): 26 s on 16 vCPUs (AMD EPYC).", "rev-vdW-DF2 single point on a slab in our DFT code, with a search for lower electronic states, 3 runs (84 to 88 atoms): 18 to 300 s each on 16 vCPUs (AMD EPYC).", "r²SCAN+rVV10 single point on a slab in our DFT code, with a search for lower electronic states, 2 runs (84 to 88 atoms): 68 to 98 s each on 16 vCPUs (AMD EPYC).", "optB88-vdW single point on a slab in our DFT code, with a search for lower electronic states, 2 runs (84 to 88 atoms): 23 to 39 s each on 16 vCPUs (AMD EPYC).", "RPBE single point on a slab in our DFT code, with a search for lower electronic states, 2 runs (84 to 88 atoms): 18 to 50 s each on 16 vCPUs (AMD EPYC, Intel Xeon).", "searches for saddles and their ends with a learned potential, and not DFT (88 atoms): 13 s on one shared H100.", "rev-vdW-DF2 force constants of an adsorbate by finite differences in our DFT code (88 atoms): 268 s on 16 vCPUs (AMD EPYC)."]}